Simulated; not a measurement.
{"formula": "Cd2GeSiAs4", "space_group": "I-4", "property": "point defect", "of": {"defect": "Sb on Ge's site"}, "method": {"name": "HSE06 supercell at one k-point, with the atoms held where r²SCAN+rVV10 left them after a search in PBEsol, and corrected for its size", "program": "VASP 6.6.1, with our DFT code for the band gap and the permittivities, and pydefect 0.10.1 for the correction", "known_error": "Twenty donors' levels were 0.13 eV from measured ones on average, but the eight deeper than 0.1 eV were 0.3 off and the worst 1.2."}, "notes": ["Charges from +1 to −1 were calculated, in a supercell of 48 atoms whose images lie 10.9 Å apart. There, at one mean-value k-point, away from Γ, VASP relaxed eleven defect structures with PBEsol, and then, with r²SCAN+rVV10, the best at each charge that the defect held. A relaxation stops, often at its first step in the second functional, once it is predicted to gain under 4 meV more in the first or 8 meV in the second, and that gain is counted. One that runs out of steps may have up to 50 meV left. The size correction (after Kumagai and Oba) uses a static permittivity of 14.9 to 15.0 by axis.", "Only the nearest neighbours are listed, so longer bonds may be left out.", "A shallow level's depth isn't the hybrid's own, since the model takes its mass and permittivity from the study in r²SCAN."], "caution": "The crystal's structure or ground state is in some doubt; see the notes after the results.", "structure": {"cell": {"a": 5.927, "c": 11.061}, "sites": [["Cd", "2a", 0, 0, 0], ["Cd", "2c", 0, 0.5, 0.25], ["Ge", "2b", 0, 0, 0.5], ["Si", "2d", 0, 0.5, 0.75], ["As", "8g", 0.2158, 0.2557, 0.6278]], "relaxed_in": "r²SCAN+rVV10", "starting_structure": "a calculated one from the Open Quantum Materials Database"}, "values": {"host_band_gap_eV": 1.01, "stable_charges": [1, 0], "transition_levels": [{"charges": "+1/0", "above_valence_band_eV": 1.01, "below_conduction_band_eV": 0.0, "kind": "shallow donor"}]}, "ground_state": {"method": "r²SCAN+rVV10", "program": "our DFT code", "energy_above_hull_meV_per_atom": 0, "magnetic_order": "none"}, "notes_on_the_results": {"notes": ["VASP then ran HSE06 on three of the defect's structures and on the perfect cell, with the atoms held. Those are the states that were stable in r²SCAN or might become so, and the hybrid hasn't tested any other charge. The valence-band top is the perfect cell's highest level, moved by r²SCAN's step from its k-point to the true top, and the gap of 1.0 eV is HSE06's by our DFT code.", "As the Fermi level rises through the gap, the defect's charge goes from +1 to 0. (+1/0) is shallow: no deeper state of its electron was found, and a hydrogen-like model with a calculated band mass of 0.078 free-electron masses binds it by under 0.01 eV. No negative state was found to be stable in the gap (though the crossing (+1/−1) lies only 0.30 eV inside the conduction band).", "Counting from the valence-band top, the study from r²SCAN+rVV10's energies, in the same gap, has (+1/0) shallow, under 0.01 eV from the conduction-band bottom by a hydrogen-like model.", "At a charge of +1, it has 4 As at 2.60 Å, where Ge had 4 As at 2.44 Å.", "The remaining notes are on the crystal's structure and ground state.", "At its size, the gap in r²SCAN+rVV10 is typically 20 to 40% too narrow, by our tests, and can be under half the real one."]}, "run_times": {"this_property": ["Our DFT code, r²SCAN single point, 2 runs (8 atoms): 8 s (4×4×4 k-mesh) and 16 s (200 k-points) on 4 vCPUs (AMD EPYC).", "Our DFT code, r²SCAN single point with band energies, 3 runs (8 atoms): from 13 s (128 k-points, bands at 3 k-points) to 30 s (128 k-points, bands at 97 k-points) on 4 vCPUs (AMD EPYC), summing to 56 s.", "Our DFT code, HSE06 single point with band energies (8 atoms, 75 k-points, bands at 2 k-points): 71 s on 16 vCPUs (AMD EPYC).", "Our DFT code, r²SCAN DFPT Γ-point phonons, permittivity and Born charges with their ground state (8 atoms, 200 k-points, further k-points of its own for the field's response): 2.4 min on 16 vCPUs (AMD EPYC).", "pydefect, finite-size charge corrections, 12 runs: 2 to 3 s each on 4 vCPUs (AMD EPYC), summing to 28 s.", "Its runs, timed or not, include those on the perfect crystal, and the semilocal search for the defect's structures."]}}